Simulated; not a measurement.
{"formula": "Sr2NdTaO6", "space_group": "P2_1/c", "property": "point defect", "of": {"defect": "F on O's site", "site": ["O", "4e", 0.1772, 0.0352, 0.2722]}, "method": {"name": "r²SCAN supercell at one k-point, searched from several starting structures in PBEsol, corrected for its size, and set against HSE06's band edges", "program": "VASP 6.6.1, with our DFT code for the band edges and the permittivity, and pydefect 0.10.1 for the correction"}, "notes": ["Charges from +1 to −1 were calculated, in a supercell of 80 atoms whose images lie 11.7 Å apart. There, at one mean-value k-point, away from Γ, VASP relaxed twelve defect structures with PBEsol, and then, with r²SCAN, the best at each charge that the defect held. A relaxation stops, often at its first step in the second functional, once it is predicted to gain under 4 meV more in the first or 8 meV in the second, and that gain is counted. One that runs out of steps may have up to 50 meV left. The size correction (after Kumagai and Oba) uses a static permittivity of 27 to 36 by axis. Of three sites it is on the one that is lowest at a charge of +1, by 0.02 and 0.11 eV in PBEsol. Its other charges were started only there, and on another site its levels may differ.", "Only the nearest neighbours are listed, so longer bonds may be left out. In such a compound of Ta, HSE06's gap may be too wide as well as too narrow, and the levels' depths err with it. The edges' error also passes into the formation energies of charged states, and of those with a shallow or localised carrier.", "The remaining notes are on the crystal's structure and ground state.", "Nd is calculated as trivalent, with its 4f electrons held in the core, so their moment and levels are left out. Its PAW file is pslibrary's, regenerated with an added f projector that was set by agreement with VASP.", "The gap in r²SCAN is usually too narrow, but the 4f levels that are left out, above all Pr's and Tb's, can really lie inside a wide gap, and make the real one narrower still.", "The ground state's values with spin–orbit coupling are our DFT code's without it, plus the changes that VASP finds in r²SCAN, since our DFT code can't add it with our PAW files that hold 4f electrons in the core."], "caution": "Some of these results are doubtful; see the notes after them.", "values": {"host_band_gap_eV": 5.27, "stable_charges": [1, 0], "further_charges_may_be_stable": true, "transition_levels": [{"charges": "+1/0", "above_valence_band_eV": 4.84, "below_conduction_band_eV": 0.43, "kind": "electron localised at the defect"}], "formation_energy_with_fermi_level_at_valence_band_top_eV": {"+1": -3.4, "0": 1.44}, "formation_energy_with_fermi_level_in_mid_gap_eV": -0.76, "growth_for_these_energies": {"favours_the_defect": "most", "chemical_potentials_from_elements_at_0_K_eV": {"F": -5.76, "O": -4.94}, "in_equilibrium_with": ["elemental Ta", "solid Nd₂O₃ from the Materials Project", "solid SrF₂ from the Materials Project", "solid Nd₃TaO₇"]}, "unpaired_electrons": {"+1": 0, "0": 1}, "capture_of_a_carrier": {"charge_before": 0, "captures": "hole", "zero_phonon_line_eV": 4.84, "relaxation_energy_eV": 1.02, "mean_phonon_energy_meV": 76, "huang_rhys_factor": 13.5, "classical_barrier_to_nonradiative_capture_eV": 3.58, "emission_peak_if_radiative_eV": 3.82, "emission_width_at_300_K_eV": 0.69}}, "structure": {"cell": {"a": 5.871, "b": 6.015, "c": 10.203, "beta": 124.82}, "sites": [["Sr", "4e", 0.2604, 0.0443, 0.7487], ["Nd", "2a", 0, 0, 0], ["Ta", "2d", 0.5, 0, 0.5], ["O", "4e", 0.1772, 0.0352, 0.2722], ["O", "4e", 0.2735, 0.6863, 0.0469], ["O", "4e", 0.3732, 0.2729, 0.555]], "relaxed_in": "r²SCAN", "starting_structure": "a measured one from the Crystallography Open Database"}, "ground_state": {"method": "r²SCAN", "program": "our DFT code", "energy_above_hull_meV_per_atom": 0, "magnetic_order_without_4f_moments": "none"}, "notes_on_the_results": {"notes": ["Aligned by the mean electrostatic potential, HSE06's valence-band top lies 0.75 eV below r²SCAN's, and its conduction-band bottom 0.28 eV above r²SCAN's, whose gap is 4.25 eV with the supercell's settings. These values leave out spin–orbit coupling, which narrows the ground state's gap by 0.06 eV. The 4f electrons of Nd are held in the core, so any band edge, level or trapping that they would bring is left out. Unless it is said below, a deep level stays put while those edges move, so its depth changes by that edge's shift.", "At the level (+1/0) the electron is localised on a single Ta (one with 1 F and 5 O neighbours). Its energy is taken from the orbital that it fills, in the distorted cell with that orbital empty, since r²SCAN would spread it out, and moves with the conduction-band bottom from r²SCAN to HSE06. It isn't known whether the defect can turn negative, since no starting structure put a second electron into the first one's distortion.", "At a charge of +1, it has 1 Ta at 2.28 Å, 1 Nd at 2.42 Å and 2 Sr at 2.50 to 2.65 Å, where O had 1 Ta at 2.00 Å, 1 Nd at 2.35 Å and 2 Sr at 2.50 to 2.61 Å. At a charge of 0 the defect has the localised electron. 74% of its orbital is on one Ta. The Ta's 5 bonds to O, of 1.88 to 1.99 Å, lengthen by between 0.01 and 0.11 Å, and its bond to F, of 2.28 Å, shortens by 0.01 Å.", "At a charge of 0 the defect can capture a hole from the valence-band top, which frees 4.84 eV. The atoms then move, by 3.0 amu^½ Å in mass-weighted distance, and give 1.02 eV to phonons, so the emission peaks at 3.82 eV. Of that relaxation, 0.35 eV is the correction for the cell's size, mostly for the ions' polarisation beyond it. The motion and its forces are only those within the cell. By the forces that set off that motion, the phonons' mean energy is 76 meV, and so the Huang–Rhys factor is 13. That makes the band 0.65 eV wide at half its height in the cold, and 0.69 eV at 300 K. The two states' parabolas cross 3.6 eV up, which is the classical barrier to capture without light. Any error in HSE06's gap passes into these energies. Stiff modes rule the phonons' mean energy, so the Huang–Rhys factor is a lower bound. The hole is taken from its band's edge, though by this method it first traps itself in this crystal, by 0.74 eV, which would lower the zero-phonon line by as much. In our tests in GaN, this method's emission peaks were 0.15 to 0.9 eV too low.", "At a charge of −1 the extra electrons spread widely from each of the search's usual starting structures that settled in PBEsol, whose conduction band lies too low. So four distorted starting structures were relaxed again at a k-point where that band lies 0.18 eV higher. None gave a settled structure with those electrons localised in the gap. A DX centre isn't ruled out.", "F₂ and O₂ are taken as no richer than at 1000 K and 1 bar, and all else is at 0 K. With the Fermi level less than 3.40 eV above the valence-band top its energy is below zero, so it would form until it had pushed the Fermi level back."], "on_the_method": {"known_error": "Twenty donors' levels were 0.15 eV from measured ones on average, but the seven deeper than 0.1 eV were 0.4 off and the worst 1.4; formation energies were 0.5 eV off for Schottky and Frenkel pairs, nearly all in halides, and a like calculation of neutral oxygen vacancies was 0.8 eV off."}}, "run_times": {"this_property": ["Our DFT code, r²SCAN single point (20 atoms, 36 k-points): 9 s on 4 vCPUs (Intel Xeon 6975P-C).", "Our DFT code, HSE06 single point with band energies (20 atoms, 24 k-points, bands at 4 k-points): 97 s on 16 vCPUs (AMD EPYC).", "Our DFT code, r²SCAN single point with band energies (20 atoms, 64 k-points, bands at 4 k-points): 29 s on 4 vCPUs (AMD EPYC).", "Our DFT code, r²SCAN DFPT Γ-point phonons, permittivity and Born charges with their ground state (20 atoms, 36 k-points, 144-point k-mesh for the field's response in a reduced basis): 9.6 min on 16 vCPUs (AMD EPYC).", "pydefect, finite-size charge corrections, 17 runs: 2 to 4 s each on 4 vCPUs (AMD EPYC), summing to 46 s.", "Its runs, timed or not, include those on the perfect crystal, and any on an element, but not those behind its hull of competing phases."]}}